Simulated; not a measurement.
{"step": "cyclo[C(CH3)CH2CH2CHCHCH]* → cyclo[C(CH3)CH2CHCHCHCH]* + H*", "face": "Mo(110)", "about": "Part of a network of reactions for the thermal atomic layer deposition of Mo on itself. The slab was cut from the crystal at rev-vdW-DF2's lattice (a = 3.149 Å), and is 6.7 Å thick, with its lowest 50% of atoms held. In rev-vdW-DF2's tests of this slab with Cl, CO and an adatom, a finer k-mesh than the energies' moved an energy of adsorption by up to 0.03 eV (1.5%), a wider cell (where the site was the same) by 0.02 eV (0.8%), and more held layers by 0.02 eV (0.9%), where the percentages are of those energies' mean size. ", "method": "Plane-wave PAW DFT in our DFT code. rev-vdW-DF2 made the structures and vibrations, from starts that learned potentials proposed, and r²SCAN+rVV10, optB88-vdW and RPBE are single points on those structures. optB88-vdW is close kin to rev-vdW-DF2, so their agreement shows little, and RPBE has no dispersion, so it binds large fragments too weakly. A star marks what is adsorbed. Each fragment is alone in its cell on a clean face, where a film that grows is crowded and rough. Energies are electronic, with no zero-point energy unless they say so. The slab is Mo64, with its lowest 32 atoms held, in a cell of 1.12 nm² by 25 Å, with a dipole correction. Its k-mesh is 2×2 shifted for structures and 3×3 for energies, which are extrapolated from a Gaussian smearing of 0.2 eV. Each energy had a search for lower electronic states. rev-vdW-DF2's also tested for a magnet, and the other methods have spin only where it found one. Wavenumbers are with the slab held still, so by the reduced mass the stretch of a bond to one of its atoms is too low, by up to about half where that atom is much the lighter. Reactants and products are each at their lowest found, and apart, from runs that aren't among those timed here. Free molecules and solids were relaxed in rev-vdW-DF2 too, in cells and meshes of their own, and each method has one cutoff for them and the slab. Atoms count as bonded within 1.22 times the sum of their covalent radii plus 0.1 Å, and hollows of different stacking aren't told apart.", "search": "The learned potential PET-MAD began 18 scans and 40 guesses with the bonds half made, and refined the lowest, which it also tried at 24 other places. Another learned potential climbed from 32 copies of the lowest tops. DFT tried 4 of the lowest paths, and a lower one may exist. Moves between sites and conformers are taken to be faster than the step. One calculator jumped between all these structures, which is the likely cause of any warning on its trajectory's energy.", "known_errors": ["Against 15 barriers of small molecules on Ru, Rh, Ir and NiAl, derived from measurements (three are those of functionals that match molecular beams, one of them RPBE), the mean absolute error was 0.41 eV (46% of the mean size) in rev-vdW-DF2, 0.50 (55%) in r²SCAN+rVV10, 0.35 (39%) in optB88-vdW and 0.16 (18%) in RPBE. On average rev-vdW-DF2 put the 7 from the gas 0.56 eV (77%) too low, the 5 splittings on the surface 0.29 eV (31%) too low and the 3 recombinations 0.28 eV (22%) too high. In rev-vdW-DF2, 29 differences between them of over 0.2 eV (0.87 on average) were 58% off, and 86% had the right sign. So rev-vdW-DF2 missed our pass mark (0.2 eV and 25%, with differences under 50% off and 85% right in sign). RPBE met it. Trends between faces are barely tested. No measured case had a halogen, a precursor or a large ligand, or was on Mo or a silicide.", "A random 162 steps were searched again on PET-MAD alone, about three times as hard and from another seed. In rev-vdW-DF2 its top was over 0.1 eV lower (about 14% of a typical barrier) in 24, and that much higher in 11. Only 10 of the lower ones were converged saddles that lead to the products, and those were at most 0.5 eV lower.", "As a test of the program alone, VASP made r²SCAN+rVV10 single points on the same structures for 1099 steps of smaller fragments without spin. Its barriers differed from our DFT code's by a mean 0.004 eV (0.6% of their mean size), and by at most 0.03."], "outcome": "The top is a saddle that was converged on DFT's forces, with a negative curvature along its mode. DFT relaxations from its two sides gave the structures before and after it. Those could stop at 0.05 eV/Å, so either may be a shelf and no true minimum.", "top_above_the_reactants_eV": {"rev-vdW-DF2": 0.26, "r²SCAN+rVV10": 0.29, "optB88-vdW": 0.25, "RPBE": 0.22, "range": "0.07 eV, 27% of their mean size (0.04 eV without RPBE)"}, "top_above_the_free_molecule_eV": {"rev-vdW-DF2": -2.35, "r²SCAN+rVV10": -2.65, "optB88-vdW": -2.17, "RPBE": -0.52, "range": "2.13 eV, 111% of their mean size (0.48 eV without RPBE)", "signs": "agree"}, "reaction_energy_eV": {"rev-vdW-DF2": -0.57, "r²SCAN+rVV10": -0.63, "optB88-vdW": -0.51, "RPBE": -0.44, "range": "0.19 eV, 35% of their mean size (0.12 eV without RPBE)", "signs": "agree"}, "rates": {"about": "By transition-state theory, at kT/h over the highest in free energy of the top and the two sides, with no tunnelling, diffusion or count of equivalent paths. Where two fragments meet, a constant is per site, and is to be multiplied by both coverages. The adsorbate's atoms vibrate harmonically on a rigid slab, with imaginary modes and those under 50 cm⁻¹ raised to that, which understates the entropy of what is loosely bound.", "°C": [200, 300, 400], "forward": {"rev-vdW-DF2_zero_point_change_to_the_top_eV": -0.1, "rev-vdW-DF2_prefactor_over_the_top_at_300_°C_per_s": "1.5e+13", "log10_rate_constant_per_s": {"rev-vdW-DF2": [11.4, 11.8, 12.1], "r²SCAN+rVV10": [11.1, 11.5, 11.8], "optB88-vdW": [11.5, 11.9, 12.1], "RPBE": [11.8, 12.1, 12.3], "range": [0.7, 0.6, 0.5], "range_without_RPBE": [0.4, 0.4, 0.3]}}, "backward": {"rev-vdW-DF2_zero_point_change_to_the_top_eV": 0.05, "rev-vdW-DF2_prefactor_over_the_top_at_300_°C_per_s": "8.3e+12", "log10_rate_constant_per_s": {"rev-vdW-DF2": [3.6, 5.2, 6.4], "r²SCAN+rVV10": [2.6, 4.4, 5.7], "optB88-vdW": [4.3, 5.8, 6.9], "RPBE": [5.3, 6.6, 7.6], "range": [2.7, 2.2, 1.9], "range_without_RPBE": [1.7, 1.4, 1.2]}}, "from_the_gas": {"about": "Of an ideal gas that is trapped at every collision, and then either leaves or takes this step, on 15 sites a nm².", "collisions_per_site_and_s_at_10_Pa": [8300.0, 7600.0, 7000.0], "log10_chance_per_collision": {"rev-vdW-DF2": [0.0, 0.0, 0.0], "r²SCAN+rVV10": [0.0, 0.0, 0.0], "optB88-vdW": [0.0, 0.0, 0.0], "RPBE": [0.0, -0.2, -0.7], "range": [0.0, 0.2, 0.7], "range_without_RPBE": [0.0, 0.0, 0.0]}}}, "in_rev-vdW-DF2": {"apart": {"cyclo[C(CH3)CH2CH2CHCHCH]*": "C to 1 Mo (×3); C to 2 Mo; C to 3 Mo; H to 1 Mo", "cyclo[C(CH3)CH2CHCHCHCH]*": "C to 1 Mo (×5); C to 2 Mo; H to 1 Mo", "H*": "H to 3 Mo"}, "along_the_path": {"before": {"eV_against_the_top_on_the_structures_mesh": -0.11, "parting_C12–H14_Å": 1.19, "bonded": "C to 1 Mo (×3); C to 2 Mo (×2); H to 1 Mo"}, "top": {"eV_against_the_top_on_the_structures_mesh": 0.0, "parting_C12–H14_Å": 1.48, "bonded": "C to 1 Mo (×3); C to 2 Mo (×2); H to 1 Mo"}, "after": {"eV_against_the_top_on_the_structures_mesh": -0.45, "parting_C12–H14_Å": 2.32, "bonded": "C to 1 Mo (×3); C to 2 Mo (×2); H to 3 Mo"}}, "at_the_top": {"bonds_to_the_slab_Å": {"C5–Mo(s)": [2.25], "C6–Mo(s)": [2.47, 2.56], "C8–Mo(s)": [2.17], "C10–Mo(s)": [2.42, 2.59], "C12–Mo(s)": [2.37], "H14–Mo(s)": [1.81]}, "own_bonds_Å": {"C1–C5": 1.52, "C5–C6": 1.47, "C6–C8": 1.46, "C8–C10": 1.47, "C10–C12": 1.47, "C5–C15": 1.53, "C12–C15": 1.52}, "bader_charge_e": -1.03, "bader_charges_e": {"C1": 0.02, "C5": -0.18, "C6": -0.23, "C8": -0.21, "C10": -0.23, "C12": -0.11, "C15": 0.04}, "work_function_eV": {"clean": 4.84, "with_it": 4.05}, "d_band_centre_of_the_bonded_atoms_when_clean_eV": -0.21, "largest_move_of_a_slab_atom_Å": 0.13, "wavenumbers_cm-1": "864i 86 95 128 184 204 224 274 289 337 418 451 488 514 554 618 675 706 799 836 879 902 905 959 983 1007 1053 1087 1094 1105 1177 1209 1230 1280 1309 1321 1330 1347 1403 1415 1431 1706 2819 2841 2855 2906 2927 2944 2963 2995 3060", "structure_Å": "C1 0.00 0.00 3.02; H2 0.04 -0.16 4.12; H3 0.96 0.44 2.71; H4 -0.79 0.75 2.84; C5 -0.29 -1.31 2.31; C6 0.87 -2.20 2.16; H7 1.85 -1.80 2.46; C8 0.74 -3.65 2.28; H9 1.50 -4.21 2.83; C10 -0.60 -4.23 2.14; H11 -0.68 -5.28 2.45; C12 -1.78 -3.40 2.41; H13 -2.54 -3.93 3.01; H14 -2.82 -3.12 1.40; C15 -1.51 -1.99 2.91; H16 -1.37 -2.05 4.01; H17 -2.41 -1.35 2.76; Mo(s) 0.00 -1.20 0.08; Mo(s) 0.95 -3.75 0.13; Mo(s) -1.78 -3.79 0.07"}}, "notes": ["No barrier was sought between the gas and its adsorbed state."], "run_times": ["a search for a fragment's poses with the learned potential PET-MAD (81 atoms): 719 s on 16 vCPUs (AMD EPYC).", "a search for a step's saddles with the learned potential PET-MAD (81 atoms): 415 s on 16 vCPUs (AMD EPYC).", "rev-vdW-DF2 search for a saddle and its ends in our DFT code, with the learned potential PET-MAD choosing the steps, 2 runs (81 atoms): 561 to 883 s each on 16 vCPUs (AMD EPYC).", "rev-vdW-DF2 relaxation of a slab in our DFT code (64 atoms): 29 s on 16 vCPUs (AMD EPYC).", "rev-vdW-DF2 single point on a slab in our DFT code, with a search for lower electronic states, 3 runs (64 to 81 atoms): 20 to 475 s each on 16 vCPUs (AMD EPYC).", "r²SCAN+rVV10 single point on a slab in our DFT code, with a search for lower electronic states, 2 runs (64 to 81 atoms): 166 to 250 s each on 16 vCPUs (AMD EPYC, Intel Xeon).", "optB88-vdW single point on a slab in our DFT code, with a search for lower electronic states, 2 runs (64 to 81 atoms): 41 to 89 s each on 16 vCPUs (AMD EPYC).", "RPBE single point on a slab in our DFT code, with a search for lower electronic states, 2 runs (64 to 81 atoms): 45 to 63 s each on 16 vCPUs (AMD EPYC).", "searches for saddles and their ends with a learned potential, and not DFT (81 atoms): 10 s on one shared H100.", "rev-vdW-DF2 force constants of an adsorbate by finite differences in our DFT code, 3 runs (81 atoms): 734 to 985 s each on 16 vCPUs (AMD EPYC)."]}